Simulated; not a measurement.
{"formula": "NaOsH2Br8", "space_group": "C2/m", "property": "magnetic ordering temperature, exchange couplings and magnons", "method": {"name": "r²SCAN+rVV10 fit to collinear orders' energies, with a classical Monte Carlo", "program": "The DFT code and UppASD 6.0.2", "known_error": "On insulators in our tests, it came within a quarter of the measured ordering temperature for 8 of 17, and was mostly too high."}, "notes": ["The couplings are from the energies of collinear orders, with the relaxed crystal held. 10 runs were made, in cells of up to 24 atoms. The k-meshes have 30 to 40 points.", "The magnons are from linear spin-wave theory without anisotropy.", "The Curie–Weiss temperature is much rougher than an ordering temperature, and can have the wrong sign where couplings compete.", "A coupling's neighbours are the number of such pairs that an atom of its first site has, on average.", "With the same couplings, quantum spins S would have mean-field and Curie–Weiss temperatures (S + 1)/S times as large as these classical ones.", "The values leave out spin–orbit coupling.", "The remaining notes are on the crystal's structure and ground state.", "Without a U, the gap in r²SCAN+rVV10 of a compound with moments on an open d shell can be several times too narrow.", "The magnetic orders were compared without spin–orbit coupling, which is strong on Os, and can change which is lowest.", "r²SCAN+rVV10 can choose the wrong magnetic order, or give one to a crystal that really has none."], "values": {"neel_temperature_K": 59, "mean_field_temperature_K": 110, "curie_weiss_temperature_K": -139, "model_keeps_the_order": true, "magnon_bandwidth_meV": 21, "fastest_magnon_speed_km_per_s": 17, "slowest_magnon_speed_km_per_s": 4.3, "mean_spins_with_what_they_induce_μB": {"Os": 3.0}, "chief_couplings": [{"pair": "Os–Os", "distance_Å": 6.45, "neighbours": 4, "spins": "opposed", "J_meV": -7.82}, {"pair": "Os–Os", "distance_Å": 7.74, "neighbours": 2, "spins": "parallel", "J_meV": -1.88}, {"pair": "Os–Os", "distance_Å": 8.0, "neighbours": 2, "spins": "opposed", "J_meV": -0.45}]}, "structure": {"cell": {"a": 10.314, "b": 7.74, "c": 8.004, "beta": 92.36}, "sites": [["Na", "2a", 0, 0, 0], ["Os", "2c", 0, 0, 0.5], ["H", "4i", 0.2744, 0, 0.8039], ["Br", "4i", 0.2387, 0, 0.5071], ["Br", "4i", 0.2885, 0, 0.9852], ["Br", "8j", 0.0031, 0.2296, 0.715]], "relaxed_in": "r²SCAN+rVV10", "starting_structure": "a calculated one from the Alexandria database"}, "ground_state": {"method": "r²SCAN+rVV10", "program": "dft", "energy_above_hull_meV_per_atom": 8, "magnetic_order": "antiferromagnetic"}, "notes_on_the_results": {"notes": ["They are fitted to E = −Σ J e·e over pairs of unit vectors, so a positive J favours parallel spins. There are 3 couplings, out to 8.0 Å, which take in those of longer bonds. The fit misses the energies by 0.15 meV per spin, where those energies span 32 meV per spin.", "All of one atom's couplings add up to: Os +28.4 meV. In such a sum each counts as positive where it favours this order. In the model, parallel spins lie 32 meV per spin above this order, with the structure held.", "In the model this order is stable against every small turn, so no spiral, canting or other order lies lower.", "The remaining notes are on the crystal's structure and ground state.", "The crystal's relaxation began in space group P-1 with 12 atoms in the primitive cell, and ended within 0.03 Å of the higher symmetry of space group C2/m."]}, "run_times": {"this_property": ["r²SCAN+rVV10 single point, 10 runs (24 atoms, spin-polarised): from 8 s (30 k-points) to 25 s (36 k-points) on 16 vCPUs, summing to 3.2 min.", "UppASD, classical Heisenberg Monte Carlo temperature scan with the model's ground state and spin waves (2 spins and 8 couplings per cell, supercells of some thousands of spins): 18 s on 16 vCPUs (AMD EPYC).", "Together these used 56 vCPU-minutes."]}}